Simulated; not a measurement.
{"material": "amorphous SiO₂/largely crystalline HfO₂ with an oxide layer of Pm, at 10.9×10¹⁴ cations/cm²", "family": "thinner and thicker dipole layers between amorphous silica and largely crystalline hafnia", "design": {"dopant": "Pm", "codopant": null, "share": 50, "cations": 12}, "added_cations_1e14_per_cm2": {"Pm": 10.88}, "method": "Learned potentials made this structure. NEP89 quenched the two films, and PET-MAD relaxed them, and then, with every mass set to 25 u, melted the middle of the stack at 5000 K, held it at 3200 K for 4.5 ps, cooled it to 1400 K in 9 ps and then to 100 K, and relaxed it. r²SCAN in our DFT code at 500 eV (PAW, Γ point, dipole correction) then relaxed it for up to 12 steps, towards 0.12 eV/Å. Atoms tagged 0 stayed where the potentials put them, and those tagged 2 moved as one body. The undoped stacks' and crystalline oxides' values were calculated beforehand in our DFT code, with the same PAW files. A threshold shift is the vacuum step of a blank, which is the same stack with a layer of HfO₂, less this stack's. The learned potential is poor for open 4f shells, so it melted La in place of Pm, and only the DFT relaxation tells the two apart. There Pm is trivalent, with its 4f electrons held in the core, so their levels are left out of the gap. The blank's layer has as many cations as this one. What HSE06 adds to the blank is taken from a blank with eight. No cell was tested for whether bonds still join the silica to the hafnia.", "check_against_measurements": "At this dose the method failed its check. With La, Al and Y, mean shifts from the blank were 0.37 V off, where predicting no shift gives 0.29, though the three came out in the measured order. From the stack with no layer, which wasn't the check's zero, they were 0.20 V off. The measured values were interpolated or scaled from other doses, and the other elements and quantities are unchecked at this one. No measured shift was compared for Pm.", "limits": "There is no silicon channel, gate metal or fixed charge, and the layer was put at the interface by hand. The potentials have no explicit long-range electrostatics. PET-MAD's energies favour large dipoles more than r²SCAN's do, so it probably exaggerates differences between layers. The slab's free faces can set its gap. The melt's height is fixed by an assumed volume for each oxide, which the added thickness mostly repeats.", "note": "This is one small glass. Its step scatters from glass to glass by 0.6 to 1.2 V, depending on the layer, so only the mean of many is a prediction. A state's shares are as our DFT code divides it among the atoms, and another division would give other shares.", "caution": "Some of these results are doubtful; see the notes after them.", "zero_of_the_shifts": "The blank only adds HfO₂ to HfO₂, which should shift nothing, yet its vacuum step lies 0.41 ± 0.05 V from that of the stack with no layer, for an unknown cause. So the zero of these shifts is unsure by about that much, and those from the blank were mostly more negative than the measured ones.", "threshold_shift_of_all_cells_V": {"mean": -0.833, "standard_error": 0.078, "cells": 128, "mean_from_the_stack_with_no_layer": -0.423}, "r2SCAN": {"vacuum_step_hafnia_less_silica_eV": -2.069, "slab_gap_eV": 3.567, "highest_filled_state_shares": {"O": 0.96, "Si": 0.0, "Hf": 0.01, "Pm": 0.03}, "lowest_empty_state_shares": {"O": 0.39, "Si": 0.0, "Hf": 0.61, "Pm": 0.0}, "threshold_shift_V": 0.611, "largest_force_left_eV_per_angstrom": 0.093, "dopants": {"Pm": {"effective_coordination_number": 5.23, "oxygen_bond_angstrom": 2.348, "share_of_its_oxygens_on_Si": 0.29, "share_of_its_oxygens_on_Hf": 0.58}}, "Si_O_Si_bridges": 44, "oxygens_on_one_Si": 8, "O_O_bonds": 0}, "structure_from_the_learned_potentials": {"cell_angstrom": [10.5, 10.5, 31.0], "elements": "O O O O O O O O O Si O O Si Si O Si Si Si O O O O O O O Si O O O O O Si O O O O O O O O O O Si Si Si O Si O O O Si O O O Si Si O O Si Si Si O Si O Si Si O O Si O Si Si O Hf O O O O O O O Hf Hf O O O Hf Hf O Hf O O O Hf Hf O Hf O O O Hf O O O O O O Hf O O O O Hf O O Hf O Hf Hf O O O O Hf O Hf O O O O O Hf O Hf Hf O Hf Hf O Hf O Hf O O O O O Pm Pm Pm O O O O O Pm O Pm O O Pm Pm O Pm O O O Pm O O Pm Pm O Pm", "tags": "100100010010101110101101110110001101111000110010000000101110111110110000222121121221112121122211111112121211212221111122122112111222221221222122111111111111111111111111111111", "positions_angstrom": [[2.208, 1.877, 10.813], [7.977, 2.748, 6.95], [0.426, 9.484, 7.532], [2.444, 5.336, 12.462], [2.584, 2.646, 5.822], [4.185, 0.449, 6.283], [9.515, 9.741, 5.345], [1.591, 5.735, 9.955], [2.039, 4.202, 7.849], [7.746, 1.691, 8.145], [10.13, 1.273, 10.617], [6.371, 1.012, 7.689], [2.417, 0.831, 9.56], [0.568, 9.525, 5.906], [5.742, 3.71, 13.286], [5.32, 5.19, 9.794], [1.462, 6.142, 11.517], [9.56, 9.828, 8.32], [6.245, 10.046, 10.616], [1.297, 8.131, 5.408], [8.399, 6.308, 10.185], [3.979, 0.484, 9.658], [8.597, 4.931, 5.708], [7.877, 5.412, 12.489], [7.743, 2.291, 9.628], [2.458, 1.353, 12.365], [0.085, 3.268, 6.32], [9.419, 3.911, 13.855], [5.915, 6.374, 10.776], [8.351, 9.051, 7.564], [9.152, 0.88, 8.15], [5.559, 10.349, 6.941], [2.897, 10.24, 12.344], [9.308, 3.587, 11.26], [2.138, 6.81, 7.584], [1.445, 10.109, 10.063], [9.54, 9.341, 9.853], [5.982, 0.346, 13.248], [3.704, 2.337, 12.815], [9.245, 4.48, 8.292], [2.243, 1.184, 7.975], [7.773, 6.522, 7.659], [9.358, 4.682, 12.449], [3.066, 8.639, 11.903], [9.147, 3.828, 6.784], [1.614, 5.299, 5.526], [4.927, 3.143, 12.022], [8.038, 7.598, 5.323], [1.598, 0.23, 5.573], [6.657, 4.666, 8.919], [1.607, 3.85, 6.33], [4.051, 5.562, 8.842], [10.165, 6.702, 6.688], [6.602, 9.758, 5.802], [6.447, 0.693, 11.767], [1.216, 6.734, 6.249], [10.232, 9.856, 12.397], [1.68, 7.782, 11.635], [4.9, 9.672, 9.74], [2.69, 1.112, 6.405], [7.386, 6.635, 11.454], [10.429, 5.868, 12.118], [8.81, 2.139, 10.81], [4.024, 8.58, 10.565], [10.499, 10.184, 10.86], [8.066, 5.465, 8.84], [4.618, 4.162, 10.826], [8.006, 1.274, 11.971], [8.619, 6.443, 6.287], [5.19, 9.317, 8.173], [2.451, 5.576, 8.597], [8.099, 9.102, 5.953], [5.707, 3.896, 23.86], [4.238, 7.397, 25.247], [2.942, 2.15, 25.622], [6.967, 2.212, 22.013], [5.384, 9.147, 25.673], [7.606, 5.628, 21.802], [10.063, 4.321, 20.464], [8.237, 3.898, 23.67], [9.389, 9.414, 21.031], [6.824, 5.647, 24.151], [1.573, 2.15, 24.147], [2.252, 5.618, 21.867], [1.419, 0.448, 19.888], [3.71, 3.906, 15.558], [1.574, 9.149, 24.145], [1.061, 5.593, 20.017], [0.135, 2.147, 25.674], [2.567, 0.404, 21.474], [0.943, 5.625, 18.06], [2.943, 9.152, 25.62], [2.941, 5.653, 25.621], [4.237, 0.397, 25.25], [7.633, 2.956, 17.535], [4.033, 9.5, 21.032], [3.186, 3.657, 21.525], [4.197, 7.394, 15.872], [9.077, 4.311, 17.102], [1.792, 2.218, 22.086], [5.83, 8.935, 20.32], [2.987, 7.399, 23.663], [1.746, 9.079, 22.047], [5.382, 5.646, 25.673], [7.456, 3.512, 19.71], [8.192, 5.65, 25.626], [9.435, 1.898, 21.18], [3.731, 7.76, 17.721], [0.457, 3.899, 23.861], [7.016, 9.076, 22.077], [0.458, 7.399, 23.86], [0.136, 9.148, 25.673], [9.488, 7.398, 25.253], [5.399, 8.694, 18.339], [7.595, 9.347, 15.248], [8.481, 3.737, 21.479], [7.455, 7.707, 19.826], [9.979, 6.187, 16.748], [4.236, 3.896, 25.251], [8.238, 0.398, 23.668], [10.232, 6.957, 20.72], [8.194, 2.15, 25.628], [8.239, 7.397, 23.668], [5.833, 2.2, 20.173], [2.171, 3.825, 19.834], [6.825, 2.149, 24.153], [2.302, 7.365, 19.796], [6.78, 0.306, 20.101], [4.996, 7.132, 20.909], [2.987, 0.399, 23.664], [5.709, 0.399, 23.861], [9.49, 0.397, 25.251], [0.459, 0.398, 23.857], [1.572, 5.65, 24.147], [3.184, 7.593, 21.555], [5.384, 2.147, 25.677], [6.825, 9.148, 24.15], [8.243, 0.398, 21.569], [5.711, 7.397, 23.859], [9.487, 3.898, 25.254], [8.193, 9.151, 25.625], [8.513, 7.521, 21.504], [2.985, 3.899, 23.666], [0.134, 5.649, 25.675], [5.65, 2.153, 18.186], [2.158, 8.976, 17.545], [9.556, 7.955, 17.651], [9.42, 8.229, 14.017], [7.279, 4.768, 14.907], [1.946, 0.216, 16.014], [4.064, 5.902, 18.321], [4.906, 4.057, 20.524], [3.754, 7.879, 13.142], [4.192, 0.03, 15.446], [1.848, 2.049, 17.368], [2.82, 5.886, 14.584], [0.675, 6.663, 15.25], [0.541, 8.852, 19.341], [8.81, 1.3, 18.022], [1.342, 1.516, 13.511], [6.208, 5.692, 19.286], [9.545, 1.386, 14.04], [5.674, 1.974, 11.213], [5.473, 8.839, 14.37], [7.484, 7.902, 12.422], [7.427, 2.371, 15.604], [10.199, 10.241, 15.37], [3.608, 3.686, 17.756], [4.061, 1.746, 21.016], [6.36, 4.554, 17.182], [0.272, 2.323, 19.069], [7.998, 9.657, 17.334], [8.433, 6.59, 15.416], [5.111, 2.008, 14.966]]}, "structure_after_r2SCAN": {"cell_angstrom": [10.5, 10.5, 31.0], "elements": "O O O O O O O O O Si O O Si Si O Si Si Si O O O O O O O Si O O O O O Si O O O O O O O O O O Si Si Si O Si O O O Si O O O Si Si O O Si Si Si O Si O Si Si O O Si O Si Si O Hf O O O O O O O Hf Hf O O O Hf Hf O Hf O O O Hf Hf O Hf O O O Hf O O O O O O Hf O O O O Hf O O Hf O Hf Hf O O O O Hf O Hf O O O O O Hf O Hf Hf O Hf Hf O Hf O Hf O O O O O Pm Pm Pm O O O O O Pm O Pm O O Pm Pm O Pm O O O Pm O O Pm Pm O Pm", "tags": "100100010010101110101101110110001101111000110010000000101110111110110000222121121221112121122211111112121211212221111122122112111222221221222122111111111111111111111111111111", "positions_angstrom": [[2.325, 1.82, 10.868], [7.977, 2.748, 6.95], [0.426, 9.484, 7.532], [2.591, 5.233, 12.363], [2.584, 2.646, 5.822], [4.185, 0.449, 6.283], [9.515, 9.741, 5.345], [1.6, 5.759, 9.95], [2.039, 4.202, 7.849], [7.746, 1.691, 8.145], [10.269, 1.296, 10.55], [6.371, 1.012, 7.689], [2.5, 0.824, 9.561], [0.568, 9.525, 5.906], [6.014, 3.624, 13.225], [5.321, 5.159, 9.798], [1.592, 6.122, 11.529], [9.56, 9.828, 8.32], [6.404, 10.035, 10.514], [1.297, 8.131, 5.408], [8.427, 6.317, 10.167], [4.068, 0.499, 9.654], [8.597, 4.931, 5.708], [8.018, 5.348, 12.45], [7.803, 2.308, 9.617], [2.672, 1.276, 12.39], [0.085, 3.268, 6.32], [9.611, 3.712, 13.622], [5.943, 6.295, 10.831], [8.351, 9.051, 7.564], [9.152, 0.88, 8.15], [5.559, 10.349, 6.941], [3.061, 10.159, 12.373], [9.461, 3.66, 11.039], [2.138, 6.81, 7.584], [1.548, 10.077, 10.04], [9.594, 9.358, 9.857], [6.223, 0.216, 13.151], [3.946, 2.227, 12.826], [9.245, 4.48, 8.292], [2.243, 1.184, 7.975], [7.773, 6.522, 7.659], [9.511, 4.639, 12.317], [3.264, 8.57, 11.932], [9.147, 3.828, 6.784], [1.614, 5.299, 5.526], [5.119, 3.076, 12.003], [8.038, 7.598, 5.323], [1.598, 0.23, 5.573], [6.657, 4.666, 8.919], [1.607, 3.85, 6.33], [4.051, 5.562, 8.842], [10.165, 6.702, 6.688], [6.602, 9.758, 5.802], [6.653, 0.65, 11.689], [1.216, 6.734, 6.249], [10.348, 9.884, 12.35], [1.848, 7.75, 11.699], [4.992, 9.685, 9.736], [2.69, 1.112, 6.405], [7.432, 6.56, 11.45], [10.538, 5.896, 12.116], [8.948, 2.175, 10.728], [4.157, 8.568, 10.556], [10.606, 10.202, 10.806], [8.066, 5.465, 8.84], [4.693, 4.075, 10.821], [8.193, 1.297, 11.923], [8.619, 6.443, 6.287], [5.19, 9.317, 8.173], [2.451, 5.576, 8.597], [8.099, 9.102, 5.953], [6.458, 3.437, 23.513], [4.988, 6.938, 24.901], [3.693, 1.691, 25.276], [7.631, 1.755, 21.654], [6.135, 8.687, 25.326], [8.248, 5.175, 21.511], [10.682, 3.87, 20.06], [8.988, 3.439, 23.323], [9.988, 8.976, 20.558], [7.575, 5.187, 23.804], [2.324, 1.69, 23.801], [2.901, 5.171, 21.541], [2.02, -0.052, 19.591], [4.202, 3.664, 15.409], [2.325, 8.689, 23.798], [1.672, 5.18, 19.675], [0.886, 1.687, 25.327], [3.24, -0.063, 21.117], [1.458, 5.432, 17.771], [3.694, 8.692, 25.273], [3.692, 5.193, 25.274], [4.988, -0.063, 24.903], [8.296, 2.726, 17.239], [4.73, 9.056, 20.768], [3.823, 3.219, 21.172], [4.758, 7.033, 15.627], [9.596, 4.111, 16.672], [2.476, 1.759, 21.739], [6.481, 8.496, 19.942], [3.738, 6.939, 23.316], [2.421, 8.628, 21.72], [6.133, 5.187, 25.326], [8.039, 3.157, 19.383], [8.942, 5.19, 25.28], [10.094, 1.467, 20.882], [4.207, 7.332, 17.48], [1.208, 3.44, 23.514], [7.71, 8.642, 21.73], [1.209, 6.94, 23.513], [0.886, 8.689, 25.326], [10.239, 6.939, 24.906], [5.833, 8.266, 18.089], [7.935, 9.103, 14.988], [9.117, 3.3, 21.117], [8.028, 7.166, 19.491], [10.52, 5.992, 16.41], [4.987, 3.437, 24.904], [8.988, -0.061, 23.322], [10.879, 6.529, 20.423], [8.944, 1.691, 25.281], [8.99, 6.938, 23.322], [6.465, 1.755, 19.795], [2.784, 3.417, 19.488], [7.576, 1.689, 23.806], [2.949, 6.967, 19.471], [7.438, -0.126, 19.71], [5.66, 6.697, 20.636], [3.738, -0.061, 23.317], [6.46, -0.061, 23.514], [10.241, -0.062, 24.905], [1.209, -0.061, 23.51], [2.323, 5.191, 23.8], [3.854, 7.153, 21.222], [6.135, 1.688, 25.331], [7.576, 8.689, 23.803], [8.897, -0.048, 21.199], [6.462, 6.938, 23.513], [10.238, 3.438, 24.908], [8.944, 8.691, 25.279], [9.13, 7.072, 21.132], [3.736, 3.439, 23.319], [0.885, 5.189, 25.328], [6.19, 1.83, 17.836], [2.676, 8.633, 17.237], [10.188, 7.778, 17.376], [9.561, 8.086, 13.739], [7.693, 4.567, 14.798], [2.364, -0.075, 15.827], [4.618, 5.469, 18.092], [5.539, 3.615, 20.226], [4.029, 7.79, 13.105], [4.545, -0.108, 15.28], [2.451, 1.678, 17.164], [3.327, 5.622, 14.397], [1.284, 6.389, 15.001], [1.188, 8.369, 19.05], [9.55, 1.165, 17.755], [1.583, 1.435, 13.563], [6.709, 5.259, 19.061], [9.842, 1.253, 13.873], [5.837, 1.915, 11.169], [5.773, 8.727, 14.296], [7.566, 7.834, 12.407], [7.91, 2.101, 15.339], [10.494, 10.044, 15.277], [4.215, 3.285, 17.54], [4.687, 1.305, 20.589], [6.922, 4.267, 16.967], [0.984, 1.862, 18.907], [8.91, 9.576, 16.877], [8.942, 6.38, 15.134], [5.56, 1.816, 14.814]]}, "notes_on_the_results": {"known_limit": "Where our DFT code holds a lanthanide's 4f shell in the core, it uses pslibrary's PAW files with an added f projector. That projector was set by agreement with VASP, so a repeat in VASP isn't wholly independent. "}, "run_times": ["melt and quench of 2 cells with the learned potential PET-MAD, 64 runs (174 atoms): 4,081 to 6,000 s each on 4 vCPUs (AMD EPYC).", "r²SCAN relaxation in our DFT code, 128 runs (174 atoms): 169 to 997 s each on 16 vCPUs (AMD EPYC, Intel Xeon).", "HSE06 single point in our DFT code, 4 runs (174 atoms): 548 to 1,548 s each on 16 vCPUs (AMD EPYC, Intel Xeon)."]}